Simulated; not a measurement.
{"formula": "Li2Cu2F5", "space_group": "P-1", "property": "altermagnetism and spin splitting", "method": {"name": "r²SCAN+U (U = 3 eV on Cu)", "program": "dft", "known_error": "Its classing of a given order agreed with a second analysis for all 137 antiferromagnets in our tests, so it is as sure as the calculated order and structure."}, "notes": ["The remaining notes are on the crystal's structure and ground state.", "In our tests on five chlorides and bromides, the gap in r²SCAN with a U was up to 1.5 eV too narrow. We have tested no fluoride, whose gap may be several eV too narrow.", "r²SCAN+U can choose the wrong magnetic order, or give one to a crystal that really has none.", "With a U, an order of the d orbitals can distort a crystal far more than it really does."], "caution": "The crystal's structure or ground state is in some doubt; see the notes after the results.", "structure": {"cell": {"a": 2.933, "b": 6.81, "c": 9.377, "alpha": 93.74, "beta": 91.87, "gamma": 96.61}, "sites": [["Li", "2i", 0.1295, 0.1531, 0.1636], ["Li", "2i", 0.2563, 0.5948, 0.6235], ["Cu", "2i", 0.3284, 0.1021, 0.6038], ["Cu", "2i", 0.3383, 0.6192, 0.0969], ["F", "2i", 0.0138, 0.1973, 0.7786], ["F", "2i", 0.2483, 0.3321, 0.5165], ["F", "2i", 0.2564, 0.4397, 0.2364], ["F", "2i", 0.3655, 0.8733, 0.6919], ["F", "2i", 0.3761, 0.7981, 0.9607]], "relaxed_in": "r²SCAN+U (U = 3 eV on Cu)", "starting_structure": "a calculated one from the Alexandria database"}, "values": {"is_altermagnet": false, "largest_spin_moment_within_a_sphere_μB": 0.51}, "ground_state": {"method": "r²SCAN+U", "program": "dft", "energy_above_hull_meV_per_atom": 104, "magnetic_order": "antiferromagnetic"}, "notes_on_the_results": {"notes": ["In the calculated order, spins are parallel out to 2.63 Å, and opposed in all of the Cu1–Cu1 pairs at 2.87 Å and in all of the Cu2–Cu2 pairs at 2.92 Å. An element's sites are numbered as they come in the structure. The real crystal's pattern can be another.", "It isn't an altermagnet, since a translation takes one spin's atoms to the other's, which makes the two spins' bands the same at every k-point. None of the orders that were searched is one.", "The remaining notes are on the crystal's structure and ground state.", "The crystal's relaxation began in space group P2_1/m with 18 atoms in the primitive cell, and didn't keep that symmetry.", "Another structure of this formula, one from the Materials Project in space group Pna2_1, lies 28 meV per atom below the crystal.", "The lowest calculated mixture of competing phases rests on the fitted energy of Cu, with which that metal's compounds are usually off by 0.1 eV for each of its atoms, and seldom by over 0.3. Alloys and other metal-rich compounds of Cu are left out in r²SCAN+U, and one of them might lower the mixture.", "Against the structure on which the magnetic orders were first compared, the lowest one's relaxation strains the crystal by up to 6.4% and shifts atoms by up to 0.70 Å."]}}